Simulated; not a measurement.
{"material": "Cmcm TiSi₂(010) on P-6m2 TaN(11-20)", "family": "joints between two conductors", "design": {"substrate": "TaN P-6m2", "film": "TiSi2 Cmcm", "fit": 1}, "method": "One abrupt interface between two stoichiometric slabs in vacuum, at 0 K, with the film strained to the substrate. Indices are on the axes of each space group's standard setting. Each crystal was relaxed beforehand in r²SCAN+rVV10 in VASP. The learned potential PET-MAD ranked its faces and endings, and with D3 chose the arrangement, and but for magnetic metals and some other magnets set the film's thinning and inner displacements and each slab's far face, which DFT holds as they are. r²SCAN+rVV10 in our DFT code (PAW, 480 eV, dipole correction) relaxed up to 6 Å on each side of the interface, and the same atoms of each slab alone, for up to three pairs of endings. The values are those of the pair with the highest work of separation less the cost of its two cuts, which is the potential's less what the bare slabs gain in DFT.", "check_against_measurements": {"summary": "The works were compared with published values for 30 pairs. The 6 pairs of solid elements, whose values rest on estimated surface energies, were 0.27 J/m² off (root mean square), but the 24 of a metal on a carbide, nitride or boride, mostly measured as liquid drops and then raised by 28% (the median by which the solid metals' calculated surface energies exceed their liquids' measured surface tensions), were 1.3 J/m² too high on average, and their differences hardly beat predicting none (1.15 against 1.26 J/m²). The work functions of 41 faces, nearly all of elements, were 0.31 eV off, and 0.11 eV too low on average. Works between other compounds, and the distance, are unchecked. About a fifth of the library was added after this comparison: most of its magnets, ordered alloys and semimetals, every crystal of over 24 atoms, and those with Pr, Nd or a noble gas.", "properties": {"work of separation": {"bar": "missed, with an error in a change of 1.18 J/m², against a bar of 0.45 and 1.44 for predicting no change", "least_change_taken_as_resolved": "1.45 J/m²"}, "contact potential": {"bar": "missed, with an error in a change of 0.41 eV, against a bar of 0.30 and 0.82 for predicting no change", "least_change_taken_as_resolved": "0.45 eV"}}}, "warnings": ["Nothing tests how far the two crystals would react in time, or whether this interface could be grown. Other faces, endings or oxygen contents can give very different values."], "caution": "Some of these results are doubtful; see the notes after them.", "substrate": {"formula": "TaN", "space_group": "P-6m2", "lattice_lengths_A": [2.931, 2.931, 2.881], "face": "(11-20)", "cells_in_the_ending": 1, "outer_planes_before_relaxing": "TaN, TaN at 1.5 Å, TaN at 2.9 Å", "on_the_relaxed_bare_face": "each element's outermost atom lies at a depth of 0.0 Å for Ta and 0.1 Å for N", "bare_work_function_eV": 4.68}, "film": {"formula": "TiSi2", "space_group": "Cmcm", "lattice_lengths_A": [3.522, 13.501, 3.563], "face": "(010)", "cells_in_the_ending": 1, "outer_planes_before_relaxing": "Ti, Si at 0.6 Å, Si at 2.2 Å, Ti at 2.8 Å", "on_the_relaxed_bare_face": "each element's outermost atom lies at a depth of 0.0 Å for Si and 0.5 Å for Ti", "note": "The lattice lengths are the unstrained crystal's, and the bare levels the strained film's.", "bare_work_function_eV": 4.05}, "fit": "6 cells of TiSi₂(010) on 5 of TaN(11-20), with [20-1] along [1-10-2], in 73.1 Å² and 152 atoms; the film is strained by +0.0% and −2.9% in the plane and +1.0% along its normal", "values": {"work_of_separation_J_per_m2": 3.49, "shortest_distance_across_A": 1.99, "contact_potential_eV": -0.63}, "standard_errors": {}, "definitions": {"work_of_separation_J_per_m2": "The energy to part the interface into two relaxed slabs, with the film still strained.", "shortest_distance_across_A": "The shortest distance between an atom of the substrate and one of the film.", "contact_potential_eV": "The film's work function less the substrate's, on the bare faces that join."}, "search": ["the learned potential PET-MAD, with D3's dispersion, relaxed 30 placings of 3 pairs of endings, and has a work of separation of 4.00 J/m² for this one", "TaN ends, before relaxing and in one cell of its face, in TaN, TaN at 1.5 Å, TaN at 2.9 Å", "TiSi₂ ends, before relaxing and in one cell of its face, in Ti, Si at 0.6 Å, Si at 2.2 Å, Ti at 2.8 Å"], "other_endings": ["in the same DFT with TiSi₂ ending in Si, Ti at 0.6 Å, Si₂ at 2.6 Å, which ranks 0.22 J/m² behind: contact potential −0.43 eV and work of separation 3.17 J/m², with a bare work function of 4.24 eV for TiSi₂ and Si–N nearest across (its joined cell's furthest atom, of Si, moved 0.67 Å)", "in the same DFT with TiSi₂ ending in Si₂, Ti at 2.0 Å, Si at 2.6 Å, which ranks 0.38 J/m² behind: contact potential +0.62 eV and work of separation 3.20 J/m², with a bare work function of 5.30 eV for TiSi₂ and Si–Ta nearest across (its joined cell's furthest atom, of N, moved 0.29 Å)"], "bonding": "shortest distance across 1.99 Å (Ti–N, the film's atom first); contacts within 1.17 times their covalent radii and 0.7 Å of both atoms' shortest: Ti–N 9.6 per nm² at 1.99–2.67 Å, Si–Ta 10.9 per nm² at 2.62–3.08 Å, Ti–Ta 5.5 per nm² at 2.71–3.02 Å", "structure": {"cell_A": [[-5.762, 5.076, 0.0], [-8.642, -5.076, 0.0], [0.0, 0.0, 38.4]], "symbols": "Ta N Ta N Ta N Ta N Ta N Ta N Ta N Ta N Ta N Ta N Ta N Ta N Ta N Ta N Ta N Ta N Ta N Ta N Ta N Ta N Ta N Ta N Ta N Ta N Ta N Ta N Ta N Ta N Ta N Ta N Ta N Ta N Ta N Ta N Ta N Ta N Ta N Ta N Ta N Ta N Si Si Ti Si Si Ti Si Si Ti Si Si Ti Si Si Ti Si Si Ti Si Si Ti Si Si Ti Si Si Ti Si Si Ti Si Si Ti Si Si Ti Si Si Ti Si Si Ti Si Si Ti Si Si Ti Si Si Ti Si Si Ti Si Si Ti Si Si Ti Si Si Ti Si Si Ti Si Si Ti Si Si Ti", "substrate_atoms": 80, "positions_from_the_learned_potential_A": [[-5.76, -2.67, 7.37], [-10.08, 0.94, 7.41], [-11.52, 0.01, 8.69], [-4.32, -1.69, 8.72], [-5.76, -2.54, 10.21], [-10.08, 0.84, 10.22], [-11.52, 0.0, 11.66], [-4.32, -1.68, 11.66], [-5.76, -2.54, 13.12], [-10.08, 0.86, 13.12], [-11.52, -0.01, 14.57], [-4.32, -1.69, 14.56], [-5.77, -2.54, 16.03], [-10.06, 0.83, 16.02], [-11.49, -0.0, 17.45], [-4.41, -1.68, 17.36], [-8.64, 2.41, 7.37], [-7.2, 0.94, 7.41], [-8.64, 0.01, 8.69], [-7.2, 3.38, 8.72], [-8.64, 2.54, 10.21], [-7.2, 0.84, 10.22], [-8.64, 0.0, 11.66], [-7.2, 3.39, 11.66], [-8.64, 2.55, 13.14], [-7.2, 0.86, 13.12], [-8.64, -0.0, 14.56], [-7.21, 3.38, 14.61], [-8.65, 2.53, 16.1], [-7.21, 0.84, 16.03], [-8.64, -0.07, 17.46], [-7.21, 3.4, 17.58], [-5.76, 2.41, 7.37], [-4.32, 0.94, 7.41], [-5.76, 0.01, 8.69], [-4.32, 3.38, 8.72], [-5.76, 2.54, 10.21], [-4.32, 0.84, 10.22], [-5.76, 0.0, 11.66], [-4.32, 3.39, 11.66], [-5.76, 2.54, 13.15], [-4.32, 0.86, 13.14], [-5.76, 0.0, 14.57], [-4.32, 3.38, 14.59], [-5.76, 2.54, 16.13], [-4.33, 0.84, 16.1], [-5.79, -0.08, 17.45], [-4.28, 3.49, 17.41], [-2.88, 2.41, 7.37], [-1.44, 0.94, 7.41], [-2.88, 0.01, 8.69], [-10.08, -1.69, 8.72], [-11.52, -2.54, 10.21], [-1.44, 0.84, 10.22], [-2.88, 0.0, 11.66], [-10.08, -1.68, 11.66], [-2.88, 2.54, 13.14], [-1.45, 0.85, 13.14], [-2.88, -0.0, 14.62], [-10.09, -1.7, 14.57], [-11.52, -2.54, 16.12], [-1.47, 0.82, 16.11], [-2.95, -0.09, 17.58], [-10.03, -1.66, 17.37], [-8.64, -2.67, 7.37], [-7.2, -4.14, 7.41], [-8.64, -5.07, 8.69], [-7.2, -1.69, 8.72], [-8.64, -2.54, 10.21], [-12.96, 0.84, 10.22], [-14.4, 0.0, 11.66], [-7.2, -1.68, 11.66], [-8.64, -2.54, 13.13], [-7.21, -4.23, 13.12], [-5.76, 5.07, 14.59], [-7.2, -1.69, 14.55], [-8.64, -2.54, 16.06], [-12.94, 0.85, 16.03], [-5.71, 5.03, 17.44], [-7.2, -1.68, 17.38], [-9.43, -3.79, 31.03], [-10.62, -1.68, 31.02], [-2.47, 1.71, 28.99], [-8.95, -2.1, 28.47], [-4.15, 2.13, 26.85], [-10.63, -1.68, 26.21], [-2.45, 1.72, 24.26], [-8.95, -2.11, 24.22], [-9.4, -3.72, 22.25], [-10.65, -1.68, 21.35], [-2.48, 1.51, 19.92], [-12.52, -1.64, 19.41], [-5.11, -1.26, 31.03], [-6.3, 0.86, 31.02], [-6.79, -0.83, 28.99], [-4.63, 0.44, 28.47], [-8.47, -0.41, 26.85], [-6.31, 0.86, 26.21], [-6.8, -0.84, 24.23], [-4.63, 0.43, 24.24], [-5.12, -1.32, 22.26], [-6.44, 0.74, 21.76], [-7.11, -0.55, 19.8], [-7.64, 1.95, 18.97], [-4.15, 2.13, 31.03], [-5.34, 4.25, 31.02], [-5.83, 2.55, 28.99], [-12.31, -1.26, 28.47], [-7.51, 2.97, 26.85], [-5.35, 4.24, 26.21], [-5.83, 2.55, 24.27], [-12.3, -1.24, 24.23], [-4.12, 2.15, 22.33], [-5.25, 4.37, 21.66], [-5.83, 2.52, 20.47], [-1.16, -0.5, 19.78], [-8.47, -0.41, 31.03], [-9.66, 1.71, 31.02], [-10.15, 0.01, 28.99], [-7.99, 1.28, 28.47], [-11.83, 0.44, 26.85], [-9.67, 1.7, 26.21], [-10.16, 0.01, 24.24], [-8.0, 1.27, 24.24], [-8.54, -0.48, 22.22], [-9.66, 1.65, 21.49], [-10.16, 0.12, 19.73], [-5.4, -2.53, 19.03], [-7.51, 2.97, 31.03], [-2.94, 0.02, 31.02], [-3.43, -1.68, 28.99], [-1.27, -0.41, 28.47], [-5.11, -1.26, 26.85], [-2.95, 0.01, 26.21], [-3.43, -1.68, 24.27], [-1.25, -0.39, 24.23], [-7.55, 2.95, 22.32], [-2.91, 0.06, 21.83], [-3.4, -1.57, 20.22], [-4.71, 0.47, 19.9], [-11.83, 0.44, 31.03], [-7.26, -2.52, 31.02], [-7.75, -4.22, 28.99], [-5.59, -2.95, 28.47], [-9.43, -3.79, 26.85], [-7.27, -2.53, 26.21], [-7.73, -4.21, 24.23], [-5.58, -2.95, 24.22], [-11.78, 0.46, 22.19], [-7.25, -2.52, 21.23], [-7.38, -4.31, 19.61], [-9.06, -2.36, 19.13]], "relaxed_positions_A": [[-5.76, -2.67, 7.37], [-10.08, 0.94, 7.41], [-11.52, 0.01, 8.69], [-4.32, -1.69, 8.72], [-5.76, -2.54, 10.21], [-10.08, 0.84, 10.22], [-11.52, 0.0, 11.66], [-4.32, -1.68, 11.66], [-5.76, -2.53, 13.13], [-10.08, 0.85, 13.12], [-11.52, 0.0, 14.58], [-4.32, -1.69, 14.58], [-5.76, -2.54, 16.06], [-10.06, 0.85, 16.04], [-11.49, -0.0, 17.49], [-4.41, -1.66, 17.38], [-8.64, 2.41, 7.37], [-7.2, 0.94, 7.41], [-8.64, 0.01, 8.69], [-7.2, 3.38, 8.72], [-8.64, 2.54, 10.21], [-7.2, 0.84, 10.22], [-8.64, 0.0, 11.66], [-7.2, 3.39, 11.66], [-8.64, 2.55, 13.14], [-7.2, 0.86, 13.13], [-8.63, 0.01, 14.58], [-7.21, 3.38, 14.62], [-8.65, 2.54, 16.1], [-7.21, 0.87, 16.04], [-8.65, -0.05, 17.49], [-7.21, 3.46, 17.51], [-5.76, 2.41, 7.37], [-4.32, 0.94, 7.41], [-5.76, 0.01, 8.69], [-4.32, 3.38, 8.72], [-5.76, 2.54, 10.21], [-4.32, 0.84, 10.22], [-5.76, 0.0, 11.66], [-4.32, 3.39, 11.66], [-5.76, 2.55, 13.15], [-4.32, 0.85, 13.14], [-5.76, 0.01, 14.58], [-4.31, 3.38, 14.61], [-5.77, 2.55, 16.13], [-4.32, 0.87, 16.11], [-5.78, -0.05, 17.48], [-4.28, 3.5, 17.38], [-2.88, 2.41, 7.37], [-1.44, 0.94, 7.41], [-2.88, 0.01, 8.69], [-10.08, -1.69, 8.72], [-11.52, -2.54, 10.21], [-1.44, 0.84, 10.22], [-2.88, 0.0, 11.66], [-10.08, -1.68, 11.66], [-2.88, 2.54, 13.14], [-1.44, 0.85, 13.13], [-2.88, 0.01, 14.62], [-10.08, -1.7, 14.6], [-11.51, -2.52, 16.11], [-1.47, 0.85, 16.1], [-2.95, -0.08, 17.58], [-10.02, -1.67, 17.4], [-8.64, -2.67, 7.37], [-7.2, -4.14, 7.41], [-8.64, -5.07, 8.69], [-7.2, -1.69, 8.72], [-8.64, -2.54, 10.21], [-12.96, 0.84, 10.22], [-14.4, 0.0, 11.66], [-7.2, -1.68, 11.66], [-8.64, -2.54, 13.13], [-7.2, -4.23, 13.13], [-5.76, 5.07, 14.59], [-7.2, -1.69, 14.58], [-8.63, -2.53, 16.09], [-12.94, 0.87, 16.05], [-5.72, 5.05, 17.45], [-7.18, -1.67, 17.44], [-9.45, -3.81, 31.18], [-10.64, -1.69, 31.17], [-2.48, 1.69, 29.14], [-8.96, -2.12, 28.61], [-4.16, 2.11, 27.0], [-10.64, -1.69, 26.36], [-2.47, 1.7, 24.37], [-8.96, -2.12, 24.34], [-9.42, -3.72, 22.35], [-10.7, -1.7, 21.43], [-2.5, 1.51, 19.99], [-12.64, -1.73, 19.37], [-5.12, -1.27, 31.18], [-6.32, 0.85, 31.17], [-6.8, -0.85, 29.14], [-4.64, 0.42, 28.61], [-8.48, -0.42, 27.0], [-6.32, 0.84, 26.36], [-6.82, -0.86, 24.34], [-4.65, 0.41, 24.37], [-5.11, -1.34, 22.37], [-6.47, 0.7, 21.84], [-7.2, -0.53, 19.84], [-7.5, 2.05, 18.88], [-4.16, 2.11, 31.18], [-5.36, 4.23, 31.17], [-5.84, 2.54, 29.14], [-12.33, -1.27, 28.61], [-7.52, 2.96, 27.0], [-5.36, 4.23, 26.36], [-5.85, 2.54, 24.4], [-12.32, -1.26, 24.34], [-4.15, 2.13, 22.43], [-5.25, 4.38, 21.71], [-5.87, 2.51, 20.6], [-1.14, -0.48, 19.84], [-8.48, -0.42, 31.18], [-9.68, 1.69, 31.17], [-10.16, -0.0, 29.14], [-8.0, 1.27, 28.61], [-11.84, 0.42, 27.0], [-9.68, 1.69, 26.36], [-10.17, -0.0, 24.33], [-8.02, 1.25, 24.37], [-8.58, -0.51, 22.31], [-9.64, 1.64, 21.5], [-10.24, 0.07, 19.8], [-5.44, -2.46, 19.06], [-7.52, 2.96, 31.18], [-2.96, 0.0, 31.17], [-3.44, -1.69, 29.14], [-1.28, -0.42, 28.61], [-5.12, -1.27, 27.0], [-2.96, -0.0, 26.36], [-3.45, -1.7, 24.38], [-1.27, -0.41, 24.36], [-7.55, 2.96, 22.43], [-2.93, 0.04, 21.86], [-3.37, -1.59, 20.24], [-4.76, 0.44, 19.94], [-11.85, 0.42, 31.18], [-7.28, -2.53, 31.17], [-7.76, -4.23, 29.14], [-5.6, -2.96, 28.61], [-9.44, -3.81, 27.0], [-7.28, -2.54, 26.36], [-7.75, -4.21, 24.33], [-5.6, -2.96, 24.34], [-11.79, 0.47, 22.28], [-7.25, -2.51, 21.25], [-7.39, -4.32, 19.63], [-9.11, -2.33, 19.16]], "largest_force_eV_per_A": 0.064}, "notes_on_the_results": {"warnings": ["The crystals have begun to react or mix, and the values include that. These atoms have lost at least half of their shortest bonds to their own crystal, and are bonded to the other: 1 Ti of TiSi₂ (from Si to N)."]}, "run_times": ["structure search with the learned potential PET-MAD and D3 (152 atoms): 289 s on 16 vCPUs (AMD EPYC).", "r²SCAN+rVV10 relaxation of a slab in our DFT code, 7 runs (72 to 152 atoms): 43 to 283 s each on 16 vCPUs (AMD EPYC, Intel Xeon).", "r²SCAN+rVV10 single point of a slab in our DFT code, 7 runs (72 to 152 atoms): 59 to 1,223 s each on 16 vCPUs (AMD EPYC, Intel Xeon)."]}